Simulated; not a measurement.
{"formula": "KHSe3", "space_group": "P-1", "property": "spin–orbit splittings at the band edges", "method": {"name": "r²SCAN with spin–orbit coupling", "program": "dft", "known_error": "In our tests on 11 semiconductors with no atom heavier than tellurium, r²SCAN's split-off energies were typically 5% under the measured ones (in Carrier and Wei, arXiv:cond-mat/0403409), while its gaps are usually too narrow, and its spin splittings have had only one test against measurement (Sakano et al., arXiv:1205.3005)."}, "notes": ["The bands, and so the gap, were made self-consistent with spin–orbit coupling, with no atom moved.", "The crystal has an inversion, which with time reversal keeps every level twofold, so no band's spins are split.", "Coordinates of k are in the reciprocal axes of the conventional cell.", "The remaining notes are on the crystal's structure and ground state.", "The gap in r²SCAN+rVV10 is typically 20 to 30% too narrow, by our tests."], "caution": "The crystal's structure or ground state is in some doubt; see the notes after the results.", "values": {"r²SCAN_gap_without_the_coupling_eV": 1.19, "r²SCAN_gap_with_the_coupling_eV": 1.18, "valence_top_at": "zone-boundary point k = (0.5, 0, 0.5)", "conduction_bottom_at": "near k = (−0.37, 0.25, 0.15)", "valence_spin_splitting_meV": 0, "valence_spin_splitting_coefficient_α_eV_Å": 0, "conduction_spin_splitting_meV": 0, "conduction_spin_splitting_coefficient_α_eV_Å": 0}, "structure": {"cell": {"a": 6.426, "b": 6.313, "c": 6.686, "alpha": 89.27, "beta": 78.37, "gamma": 89.2}, "sites": [["K", "2i", 0.2089, 0.2053, -0.0148], ["H", "2i", 0.3069, 0.0327, 0.5287], ["Se", "2i", 0.1786, 0.8385, 0.5717], ["Se", "2i", 0.2846, 0.7037, 0.0915], ["Se", "2i", 0.4183, 0.6314, 0.7368]], "relaxed_in": "r²SCAN+rVV10", "starting_structure": "a calculated one from the Alexandria database"}, "ground_state": {"method": "r²SCAN+rVV10", "program": "dft", "energy_above_hull_meV_per_atom": 50, "magnetic_order": "none"}, "notes_on_the_results": {"notes": ["Without the coupling, neither edge is a threefold level that lies clear of the other bands, so no split-off energy is given.", "The remaining notes are on the crystal's structure and ground state.", "Started from a learned potential's guess instead, DFT relaxes the crystal into another form, with space group P-1 and 26.65 Å³ per atom, which is 5 meV per atom lower."]}, "run_times": {"this_property": ["r²SCAN single point (10 atoms, 36 k-points): 5 s on 4 vCPUs (AMD EPYC).", "r²SCAN single point (10 atoms, 144 k-points): 10 s on 16 vCPUs (Intel Xeon).", "r²SCAN single point with band energies, 2 runs (10 atoms, 36 k-points): 14 s (bands at 150 k-points) and 17 s (bands at 98 k-points) on 16 vCPUs (Intel Xeon).", "r²SCAN single point with band energies, 2 runs (10 atoms, 36 k-points): 7 s (bands at 15 k-points) and 11 s (bands at 30 k-points) on 4 vCPUs (AMD EPYC).", "r²SCAN+SOC single point with band energies (10 atoms, 36 k-points, with a search for the band edges over many further k-points): 15 s on 16 vCPUs (Intel Xeon).", "Together these used 16 vCPU-minutes."]}}